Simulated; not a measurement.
{"formula": "C7H10OS4Si", "space_group": "P-1", "property": "relaxed structure and formation energy", "method": {"name": "r²SCAN+rVV10", "program": "dft", "known_error": "On molecular and organic crystals with hydrogen in our tests, none with a Hubbard U, it put 14 formation energies 0.1 eV per atom below their measured enthalpies, and made volumes 5% too small, on average. Its competing phases and elements may have used any of our builds. Put on one zero, their energies agreed within 0.13 meV per atom in nine of ten, but about one magnetic run in fifty ended in another state."}, "notes": ["The hull is built from a list of measured and predicted phases of these elements, in the same method. Most of those were relaxed by a learned potential and then loosely by DFT, which in a few left the potential's cell as it was.", "The formation energy leaves out zero-point energy, which matters with so much hydrogen.", "The cohesive energy is relative to free atoms, and not to free molecules.", "An organic compound can lie far above the hull and still keep, since its bonds change only over high barriers.", "The groups are judged by their atoms' distances, and leave out bonds to metals.", "A label such as H1 counts that element's sites, in the structure's order.", "Our list of phases has no other structure of this formula, so none was compared.", "In a crystal of molecules, the gap in r²SCAN+rVV10 was typically 35 to 45% narrower than by G₀W₀ in our tests."], "values": {"formation_energy_eV_per_atom": -0.119, "energy_above_hull_meV_per_atom": 269, "cohesive_energy_eV_per_atom": 4.35, "band_gap_eV": 2.95, "gap_is_direct": false, "least_direct_gap_eV": 3.04, "density_g_per_cm3": 1.62, "volume_Å3_per_atom": 11.87, "magnetic_order": "none", "covalent_groups_of_non_metals_per_formula_unit": {"C7H10OS4Si": 1}, "dimensions_of_bonding": 0, "is_polar": false, "nearest_neighbours_Å": {"H–C": 1.09, "C–O": 1.21, "C–C": 1.36, "C–S": 1.74, "Si–C": 1.86}, "neighbours": {"H1, H2, H3, H4, H5, H6, H7, H8, H9 and H10": "1 C at 1.09 to 1.10 Å", "Si": "4 C (1 at 1.86, 1 at 1.87 and 2 at 1.88 Å) [SiC₄ tetrahedron, angles 107 to 113°]", "C1 and C2": "1 C at 1.36 Å and 2 S at 1.74 to 1.75 Å", "C3 and C4": "2 H at 1.09 to 1.10 Å (107° apart), 1 S at 1.82 to 1.83 Å and 1 Si at 1.88 Å (S–C–Si 114 to 117°)", "C5 and C7": "3 H at 1.09 Å and 1 Si at 1.86 to 1.87 Å", "C6": "1 O at 1.21 Å and 2 S at 1.78 Å", "O": "1 C at 1.21 Å", "S1, S2, S3 and S4": "2 C at 1.74 to 1.83 Å (98 to 103° apart)"}, "lowest_mixture_of_other_formulas": [{"formula": "CH4", "space_group": "I-43m", "share_of_atoms": 0.543, "formation_energy_eV_per_atom": -0.258, "structure_is_from": "the Materials Project"}, {"formula": "C", "share_of_atoms": 0.196}, {"formula": "S", "share_of_atoms": 0.13}, {"formula": "SiO2", "space_group": "P3_221", "share_of_atoms": 0.065, "formation_energy_eV_per_atom": -3.055, "structure_is_from": "the Materials Project"}, {"formula": "SiS2", "space_group": "P2_1/c", "share_of_atoms": 0.065, "formation_energy_eV_per_atom": -0.753, "structure_is_from": "the Materials Project"}], "energy_above_that_mixture_meV_per_atom": 269}, "measured": ["Measured at an unlisted temperature: a = 6.148 Å, b = 8.569 Å, c = 11.846 Å, α = 69.29°, β = 85.82° and γ = 83.13° (Li et al., Acta Crystallographica E, 2012; COD 2234396). The relaxed volume is 5.8% smaller. In the measured cell, the relaxed fractional coordinates put every atom but H within 0.19 Å of its measured place, and every H within 0.35 Å. A measured place of H is often rough, above all where it was found with X-rays, which hardly see H and put it too near the atom that it is bonded to.", "Measured: volume 12.59 Å³/atom (296 K, diffraction)."], "structure": {"cell": {"a": 6.021, "b": 8.48, "c": 11.602, "alpha": 68.16, "beta": 84.82, "gamma": 83.82}, "sites": [["H", "2i", 0.0533, 0.4386, 0.432], ["H", "2i", 0.0622, 0.3668, 0.1587], ["H", "2i", 0.0864, 0.0883, 0.3981], ["H", "2i", 0.2596, 0.7569, 0.7488], ["H", "2i", 0.3123, 0.3941, 0.5006], ["H", "2i", 0.2678, 0.7166, 0.6087], ["H", "2i", 0.3353, 0.3227, 0.1059], ["H", "2i", 0.3129, 0.0374, 0.4954], ["H", "2i", 0.2985, 0.5449, 0.7535], ["H", "2i", 0.3462, 0.0061, 0.3519], ["Si", "2i", 0.352, 0.3116, 0.317], ["C", "2i", 0.0732, 0.7268, 0.1285], ["C", "2i", 0.0886, 0.7526, 0.2362], ["C", "2i", 0.2336, 0.4435, 0.411], ["C", "2i", 0.2362, 0.3922, 0.1584], ["C", "2i", 0.2674, 0.0901, 0.3987], ["C", "2i", 0.2892, 0.0737, 0.8565], ["C", "2i", 0.339, 0.6759, 0.6997], ["O", "2i", 0.4616, 0.9829, 0.8735], ["S", "2i", 0.1284, 0.1197, 0.7252], ["S", "2i", 0.1637, 0.1797, 0.9552], ["S", "2i", 0.2702, 0.6142, 0.0613], ["S", "2i", 0.2977, 0.6667, 0.3425]], "relaxed_in": "r²SCAN+rVV10", "before_relaxation": {"source": "a measured one from the Crystallography Open Database", "space_group": "P-1", "cell": {"a": 6.148, "b": 8.569, "c": 11.846, "alpha": 69.29, "beta": 85.82, "gamma": 83.13}, "sites": [["H", "2i", 0.074, 0.4432, 0.4127], ["H", "2i", 0.0763, 0.394, 0.1628], ["H", "2i", 0.111, 0.1081, 0.3853], ["H", "2i", 0.2889, 0.7372, 0.7519], ["H", "2i", 0.2915, 0.3973, 0.4833], ["H", "2i", 0.292, 0.7145, 0.6261], ["H", "2i", 0.2987, 0.3364, 0.1096], ["H", "2i", 0.3182, 0.0619, 0.4649], ["H", "2i", 0.32, 0.5568, 0.7443], ["H", "2i", 0.3328, 0.036, 0.3399], ["Si", "2i", 0.3467, 0.3216, 0.3088], ["C", "2i", 0.0701, 0.7309, 0.1325], ["C", "2i", 0.0789, 0.7517, 0.2386], ["C", "2i", 0.2313, 0.4485, 0.4035], ["C", "2i", 0.2323, 0.4057, 0.1548], ["C", "2i", 0.2677, 0.1059, 0.3837], ["C", "2i", 0.2928, 0.0788, 0.853], ["C", "2i", 0.3523, 0.6708, 0.7051], ["O", "2i", 0.4633, 0.9909, 0.87], ["S", "2i", 0.1423, 0.1282, 0.7212], ["S", "2i", 0.1621, 0.1766, 0.9521], ["S", "2i", 0.2702, 0.6223, 0.0672], ["S", "2i", 0.2839, 0.6671, 0.3446]]}}, "notes_on_the_results": {"notes": ["DFT reaches this structure both by itself and after a learned potential has taken the relaxation's first steps. No distortion of lower symmetry was looked for, except any that an order of spins or orbitals brings, so the crystal may be unstable against one.", "Its volume ends 6% smaller than in the measured structure from which it began. The calculation leaves out thermal and zero-point expansion.", "The strongest bonds, judged by their lengths, form separate H₁₀SiC₇OS₄ groups, and the shortest contact between those is H–H at 2.21 Å. Between atoms other than H it is O–S at 3.01 Å.", "The formation energy is relative to H₂ molecules, diamond Si, graphite, O₂ molecules and orthorhombic S₈.", "The SiS₂ in the mixture lies 7 meV per atom below a measured form, which is in space group Ibam (COD 1010272).", "No moments survive from a start with parallel spins.", "The band gap is indirect, from the zone-boundary point k = (0, 0.5, 0) to a point near k = (−0.33, 0.41, 0.26). The least direct gap lies at the zone-boundary point k = (0, 0.5, 0.5). Here k is in the reciprocal axes of the conventional cell."]}, "run_times": {"relaxation_and_ground_state": ["The learned potential PET-MAD, first guess at the structure, which DFT may not use (46 atoms): 39 s on 4 vCPUs (AMD EPYC).", "r²SCAN+rVV10 single point, 2 runs (46 atoms, spin-polarised): 14 s (18 k-points) and 21 s (24 k-points) on 16 vCPUs (Intel Xeon).", "r²SCAN+rVV10 relaxation, 3 runs (46 atoms): from 19 s (72 k-points, 2 steps) to 40 s (18 k-points, 14 steps) on 16 vCPUs (Intel Xeon), summing to 79 s.", "r²SCAN+rVV10 single point with band energies, 2 runs (46 atoms, 24 k-points): 22 s (bands at 59 k-points) and 45 s (bands at 111 k-points) on 16 vCPUs (Intel Xeon).", "Together these used 51 vCPU-minutes."]}}